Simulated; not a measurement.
{"formula": "Na2Y2HfSe6", "space_group": "C2/m", "property": "refractive index and optical absorption", "method": {"name": "r²SCAN+rVV10 by independent particles, moved to HSE06's gap, without excitons, local fields, phonons or spin–orbit coupling", "program": "dft", "known_error": "In our tests on 54 crystals with direct gaps over 1.2 eV, it missed the refractive index measured below the gap by 3% on average, while Abbe numbers were about a quarter too high, and absorption near the edge was often only half the measured."}, "notes": ["The onsets share the error of HSE06's gap. In our tests on 150 semiconductors to which it gave 1 to 4 eV, HSE06 missed the measured gap by 0.3 eV on average, and was up to about 1 eV too narrow in ionic ones.", "Coordinates of k are in the reciprocal axes of the conventional cell.", "The remaining notes are on the crystal's structure and ground state.", "The gap in r²SCAN+rVV10 is typically 20 to 30% too narrow, by our tests.", "With spin–orbit coupling a gap in r²SCAN+rVV10 is usually too narrow, so it needn't be nearer the real one than the gap without."], "caution": "Some of these results are doubtful; see the notes after them.", "structure": {"cell": {"a": 6.98, "b": 11.976, "c": 7.27, "beta": 108.93}, "sites": [["Na", "4g", 0, 0.1711, 0], ["Y", "4h", 0, 0.3335, 0.5], ["Hf", "2c", 0, 0, 0.5], ["Se", "4i", 0.2376, 0, 0.2737], ["Se", "8j", 0.236, 0.1579, 0.7282]], "relaxed_in": "r²SCAN+rVV10", "starting_structure": "a calculated one from the Alexandria database"}, "values": {"refractive_index_at_long_wavelengths": 2.47, "electronic_permittivity": 6.1, "refractive_index_at_589_nm": 2.69, "refractive_index_at_589_nm_by_polarisation": {"perpendicular to the ab plane": 2.49, "along a": 2.77, "along b": 2.79}, "birefringence_at_long_wavelengths": 0.209, "birefringence_at_589_nm": 0.306, "abbe_number": null, "onset_of_direct_absorption_at_1_per_μm_eV": 3.09, "onset_above_band_gap_eV": 0.82, "onset_of_direct_absorption_at_10_per_μm_eV": 3.25, "direct_absorption_at_589_nm_per_μm": 0, "efficiency_of_an_ideal_solar_cell_0.5_μm_thick_by_direct_absorption_percent": 2.9}, "ground_state": {"method": "r²SCAN+rVV10", "program": "dft", "energy_above_hull_meV_per_atom": 25, "magnetic_order": "none"}, "notes_on_the_results": {"notes": ["Every transition is moved up by 0.50 eV, which makes the least direct gap 2.80 eV, as in HSE06. The band gap in HSE06 is 2.27 eV, and without phonons nothing is absorbed between the two.", "The transition across r²SCAN+rVV10's least direct gap, at a point near k = (0, 0.86, 0), is forbidden or nearly so: its Kane energy 2|p|²/m is under 0.01 eV. The first transition at that point whose mean Kane energy is 1 eV or more lies 0.63 eV higher.", "Some polarisation reaches 1 per μm at 3.05 eV, and at 3.16 eV all of them do, a spread of 0.11 eV. The first polarisation lies perpendicular to the ab plane and the last along b, 90° apart.", "Up to 10 eV, the mean ε₂, smoothed by 0.1 eV, has peaks of 12 at 3.5 eV, 9.5 at 6.4 eV and 8.0 at 7.1 eV.", "The mean index rises by 0.2230 from 656 to 486 nm, for an Abbe number of 7.6, which doesn't count, since with phonons the crystal would absorb some of that light across its indirect gap.", "Sunlight (AM1.5G) offers 9.5 mA/cm² above the band gap of 2.27 eV, of which a film 500 nm thick on a mirror, with no reflection at its front, absorbs 1.6 by direct transitions. With only the radiative loss of a perfect absorber with that gap, a film's efficiency would be 2.9%. With so indirect a gap a real film also absorbs with a phonon's help, as silicon does, and could be far more efficient.", "Spin–orbit coupling, which is left out, narrows the band gap by 0.16 eV, but hardly changes the least direct one."]}, "run_times": {"this_property": ["HSE06 single point with band energies (11 atoms, 36 k-points, bands at 5 k-points): 43 s on 16 vCPUs (Intel Xeon).", "r²SCAN+rVV10 single point with independent-particle optics (11 atoms, 63 k-points, 149 bands, k·p interpolation between the k-points): 2.6 min on 4 vCPUs (Intel Xeon).", "r²SCAN+rVV10 single point with independent-particle optics (11 atoms, 63 k-points, 1 k-point for the optics, 35 empty bands): 1.9 min on 4 vCPUs (Intel Xeon).", "Together these used 29 vCPU-minutes."]}}